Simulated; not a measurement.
{"material": "amorphous SiO₂/largely crystalline HfO₂ with an oxide layer of 50% Al and 50% La", "family": "dipole layers between amorphous silica and largely crystalline hafnia", "design": {"dopant": "Al", "codopant": "La", "share": 50}, "added_cations_1e14_per_cm2": {"Al": 3.63, "La": 3.63}, "method": "Learned potentials made this structure. NEP89 quenched the two films, and PET-MAD relaxed them, and then, with every mass set to 25 u, melted the middle of the stack at 5000 K, held it at 3200 K for 4.5 ps, cooled it to 1400 K in 9 ps and then to 100 K, and relaxed it. r²SCAN at 500 eV (PAW, Γ point, dipole correction) then relaxed it for up to 12 steps, towards 0.12 eV/Å. Atoms tagged 0 stayed where the potentials put them, and those tagged 2 moved as one body. The undoped stacks' and crystalline oxides' values were calculated beforehand in the DFT code, with the same PAW files. A threshold shift is the vacuum step of a blank, which is the same stack with a layer of HfO₂, less this stack's.", "check_against_measurements": "This method missed its check: for six elements, differences between mean shifts were 0.32 V off, where 0.25 was allowed and predicting no change gives 0.44. That supports a large change's direction, and not its size. The other quantities are unchecked. Measured with Al alone, in other stacks: +40 mV for each 10¹⁴/cm² (Suarez-Segovia et al., IEEE Electron Device Letters), and +0.12 V for 0.56 nm of its oxide (Zheng et al., IEEE Transactions on Electron Devices, 2022).", "limits": "There is no silicon channel, gate metal or fixed charge, and the layer was put at the interface by hand. The potentials have no explicit long-range electrostatics. PET-MAD's energies favour large dipoles more than r²SCAN's do, so it probably exaggerates differences between layers. The slab's free faces can set its gap. The melt's height is fixed by an assumed volume for each oxide, which the added thickness mostly repeats.", "note": "This is one small glass. Its step scatters from glass to glass by 0.6 to 1.2 V, depending on the layer, so only the mean of many is a prediction. A state's shares are as the DFT code divides it among the atoms, and another division would give other shares.", "zero_of_the_shifts": "The blank only adds HfO₂ to HfO₂, which should shift nothing, yet its vacuum step lies 0.26 ± 0.05 V from that of the stack with no layer, for an unknown cause. So the zero of these shifts is unsure by about that much, and those from the blank were mostly more negative than the measured ones.", "threshold_shift_of_all_cells_V": {"mean": -0.405, "standard_error": 0.08, "cells": 128, "mean_from_the_stack_with_no_layer": -0.14}, "r2SCAN": {"vacuum_step_hafnia_less_silica_eV": -0.982, "slab_gap_eV": 3.978, "highest_filled_state_shares": {"O": 0.94, "Si": 0.0, "Hf": 0.02, "La": 0.03, "Al": 0.01}, "lowest_empty_state_shares": {"O": 0.41, "Si": 0.0, "Hf": 0.55, "La": 0.04, "Al": 0.0}, "threshold_shift_V": -0.308, "largest_force_left_eV_per_angstrom": 0.107, "dopants": {"Al": {"effective_coordination_number": 3.96, "oxygen_bond_angstrom": 1.771, "share_of_its_oxygens_on_Si": 0.44, "share_of_its_oxygens_on_Hf": 0.5}, "La": {"effective_coordination_number": 5.41, "oxygen_bond_angstrom": 2.452, "share_of_its_oxygens_on_Si": 0.38, "share_of_its_oxygens_on_Hf": 0.67}}, "Si_O_Si_bridges": 41, "oxygens_on_one_Si": 14, "O_O_bonds": 0}, "structure_from_the_learned_potentials": {"cell_angstrom": [10.5, 10.5, 29.0], "elements": "O O O Si O Si Si Si Si O O O Si O O Si O O Si O Si O O Si O Si O Si O Si O O O O O Si O O Si O Si O O O O O O Si O O O O O O O Si O Si Si Si Si O Si O O O O O Si O O O O Hf O Hf Hf O O O O O O O O O Hf Hf O O O Hf O Hf O O O O Hf O Hf O O O Hf O Hf Hf O O O O Hf Hf Hf O Hf Hf O Hf O O O Hf Hf Hf O O O Hf O Hf O O O O O O O O Hf O O O O La O Al O O La O La Al O O O Al Al La O O O O", "tags": "10100111100101111100001100001000111111010101001000010001111010110101010022122122122221112121112222212211211121221221111211112212122111212111122211111111111111111111", "positions_angstrom": [[2.968, 5.431, 10.193], [8.64, 5.703, 7.704], [2.016, 9.756, 9.335], [5.654, 4.928, 6.895], [6.681, 10.021, 9.004], [5.332, 0.329, 8.8], [0.03, 3.767, 13.626], [3.902, 6.529, 10.913], [1.667, 4.849, 9.404], [6.353, 4.644, 8.341], [8.553, 8.902, 7.586], [1.005, 2.833, 12.657], [1.719, 0.686, 8.685], [6.726, 2.367, 14.352], [9.516, 4.596, 12.604], [8.982, 0.428, 11.368], [4.383, 9.609, 8.242], [7.51, 1.006, 11.556], [2.967, 1.622, 6.116], [2.766, 3.223, 5.805], [8.082, 9.222, 9.084], [2.188, 3.916, 8.174], [7.668, 7.754, 9.755], [0.733, 2.518, 11.047], [8.873, 7.211, 5.557], [7.969, 4.474, 8.551], [9.904, 9.843, 5.545], [2.728, 4.519, 6.759], [7.035, 3.782, 12.135], [0.227, 0.651, 6.086], [0.451, 7.987, 6.927], [4.494, 1.259, 5.623], [7.705, 6.351, 12.028], [9.119, 9.993, 10.022], [8.395, 4.626, 10.093], [3.243, 8.772, 9.028], [1.634, 1.673, 9.988], [6.074, 8.461, 11.683], [8.563, 2.838, 6.163], [2.9, 0.71, 12.424], [8.208, 5.837, 6.134], [4.6, 0.726, 10.197], [2.876, 1.287, 7.71], [6.375, 2.302, 16.824], [8.455, 3.114, 7.777], [5.592, 3.574, 6.029], [5.493, 6.216, 10.618], [9.53, 8.482, 6.373], [0.432, 0.506, 7.702], [6.58, 5.996, 6.086], [1.726, 0.815, 5.424], [3.654, 6.328, 12.517], [4.114, 5.325, 7.02], [0.811, 6.047, 8.713], [7.326, 1.817, 5.748], [6.755, 7.21, 10.952], [6.728, 8.586, 14.101], [4.304, 0.999, 11.77], [5.6, 9.13, 13.063], [1.43, 6.865, 7.461], [5.589, 1.858, 15.476], [1.761, 5.754, 6.31], [8.197, 4.761, 11.696], [0.732, 4.013, 10.394], [8.563, 4.352, 5.478], [4.162, 8.742, 13.673], [5.712, 1.647, 7.862], [3.631, 8.05, 10.436], [5.797, 2.002, 6.291], [9.446, 10.069, 12.626], [2.737, 7.598, 8.091], [9.898, 2.016, 5.782], [8.262, 3.09, 21.762], [9.736, 10.089, 23.147], [5.336, 0.272, 15.478], [9.738, 3.089, 23.147], [1.898, 8.339, 22.044], [7.051, 8.4, 20.019], [0.532, 4.837, 23.515], [3.012, 6.589, 21.759], [4.11, 2.906, 18.702], [5.733, 6.591, 21.566], [8.591, 1.34, 23.576], [3.339, 4.839, 23.574], [8.26, 6.592, 21.763], [1.895, 1.05, 19.849], [5.954, 3.363, 18.631], [6.711, 9.446, 16.145], [0.531, 8.34, 23.518], [4.931, 2.471, 12.068], [5.732, 10.089, 21.566], [5.921, 10.114, 19.456], [5.352, 5.561, 18.882], [0.777, 6.543, 19.248], [0.485, 3.088, 21.559], [5.78, 1.338, 23.522], [3.014, 3.089, 21.759], [8.591, 8.341, 23.576], [4.486, 3.088, 23.149], [4.154, 0.181, 18.437], [7.149, 1.34, 22.051], [3.338, 1.34, 23.572], [6.437, 4.757, 16.974], [5.436, 0.212, 12.75], [7.15, 4.84, 22.049], [0.602, 10.49, 14.858], [3.966, 6.492, 19.868], [0.36, 10.037, 19.47], [0.482, 10.088, 21.56], [1.359, 9.698, 17.774], [0.483, 6.59, 21.56], [8.592, 4.842, 23.575], [7.777, 6.794, 14.553], [7.147, 8.34, 22.052], [1.901, 4.837, 22.044], [1.955, 8.218, 19.886], [0.428, 6.511, 15.374], [3.198, 8.891, 18.124], [9.919, 5.044, 19.469], [4.482, 10.088, 23.15], [4.208, 2.547, 15.016], [0.564, 6.512, 17.294], [2.252, 5.281, 19.93], [5.058, 6.429, 16.878], [1.9, 1.339, 22.043], [9.736, 6.59, 23.147], [4.51, 8.417, 19.619], [5.78, 4.838, 23.52], [1.901, 7.679, 14.768], [4.483, 6.588, 23.15], [5.735, 3.088, 21.565], [7.843, 3.828, 15.792], [6.777, 5.108, 14.407], [6.743, 1.519, 19.786], [3.338, 8.339, 23.572], [9.786, 1.204, 19.1], [0.531, 1.34, 23.515], [7.134, 9.89, 17.943], [4.736, 8.48, 16.736], [7.437, 4.374, 19.81], [9.15, 3.234, 19.546], [3.01, 10.089, 21.76], [8.26, 10.09, 21.763], [5.779, 8.339, 23.525], [0.975, 4.855, 14.368], [4.752, 4.313, 13.537], [3.278, 6.792, 17.939], [9.664, 9.656, 14.286], [2.035, 1.666, 16.942], [8.798, 3.241, 17.559], [2.794, 0.325, 14.703], [9.871, 8.137, 19.327], [7.994, 6.743, 18.902], [6.665, 2.108, 12.525], [9.603, 2.978, 14.728], [7.014, 7.335, 16.39], [9.818, 1.789, 11.054], [3.381, 7.233, 14.048], [2.947, 1.592, 18.479], [10.313, 1.32, 16.618], [9.576, 7.834, 14.478], [8.986, 5.547, 15.604], [4.206, 6.072, 15.126], [8.484, 10.194, 15.514]]}, "structure_after_r2SCAN": {"cell_angstrom": [10.5, 10.5, 29.0], "elements": "O O O Si O Si Si Si Si O O O Si O O Si O O Si O Si O O Si O Si O Si O Si O O O O O Si O O Si O Si O O O O O O Si O O O O O O O Si O Si Si Si Si O Si O O O O O Si O O O O Hf O Hf Hf O O O O O O O O O Hf Hf O O O Hf O Hf O O O O Hf O Hf O O O Hf O Hf Hf O O O O Hf Hf Hf O Hf Hf O Hf O O O Hf Hf Hf O O O Hf O Hf O O O O O O O O Hf O O O O La O Al O O La O La Al O O O Al Al La O O O O", "tags": "10100111100101111100001100001000111111010101001000010001111010110101010022122122122221112121112222212211211121221221111211112212122111212111122211111111111111111111", "positions_angstrom": [[3.003, 5.46, 10.154], [8.64, 5.703, 7.704], [2.028, 9.757, 9.326], [5.654, 4.928, 6.895], [6.681, 10.021, 9.004], [5.336, 0.326, 8.781], [0.104, 3.84, 13.568], [3.932, 6.557, 10.875], [1.69, 4.865, 9.397], [6.353, 4.644, 8.341], [8.553, 8.902, 7.586], [1.036, 2.852, 12.629], [1.719, 0.686, 8.685], [6.818, 2.424, 14.251], [9.584, 4.67, 12.562], [9.01, 0.473, 11.299], [4.388, 9.616, 8.2], [7.536, 1.054, 11.436], [2.967, 1.622, 6.116], [2.766, 3.223, 5.805], [8.082, 9.222, 9.084], [2.188, 3.916, 8.174], [7.69, 7.746, 9.715], [0.768, 2.533, 11.028], [8.873, 7.211, 5.557], [7.969, 4.474, 8.551], [9.904, 9.843, 5.545], [2.728, 4.519, 6.759], [7.098, 3.822, 12.091], [0.227, 0.651, 6.086], [0.451, 7.987, 6.927], [4.494, 1.259, 5.623], [7.748, 6.391, 11.983], [9.142, 10.003, 9.982], [8.447, 4.642, 10.069], [3.256, 8.784, 9.002], [1.654, 1.677, 9.974], [6.118, 8.501, 11.623], [8.563, 2.838, 6.163], [2.954, 0.801, 12.393], [8.208, 5.837, 6.134], [4.593, 0.727, 10.16], [2.876, 1.287, 7.71], [6.484, 2.443, 16.723], [8.455, 3.114, 7.777], [5.592, 3.574, 6.029], [5.523, 6.231, 10.595], [9.53, 8.482, 6.373], [0.432, 0.506, 7.702], [6.58, 5.996, 6.086], [1.726, 0.815, 5.424], [3.688, 6.371, 12.474], [4.114, 5.325, 7.02], [0.811, 6.047, 8.713], [7.326, 1.817, 5.748], [6.781, 7.228, 10.92], [6.835, 8.674, 14.019], [4.352, 1.058, 11.723], [5.685, 9.199, 13.001], [1.43, 6.865, 7.461], [5.696, 1.963, 15.394], [1.761, 5.754, 6.31], [8.256, 4.809, 11.666], [0.778, 4.032, 10.399], [8.563, 4.352, 5.478], [4.258, 8.803, 13.615], [5.712, 1.647, 7.862], [3.677, 8.076, 10.401], [5.797, 2.002, 6.291], [9.479, 10.14, 12.564], [2.737, 7.598, 8.091], [9.898, 2.016, 5.782], [8.428, 3.213, 21.641], [9.902, 10.212, 23.025], [5.436, 0.381, 15.416], [9.904, 3.212, 23.025], [2.065, 8.462, 21.922], [7.209, 8.524, 19.894], [0.698, 4.96, 23.393], [3.178, 6.712, 21.638], [4.258, 3.009, 18.572], [5.899, 6.714, 21.444], [8.757, 1.463, 23.454], [3.506, 4.962, 23.452], [8.426, 6.715, 21.641], [2.066, 1.157, 19.725], [6.1, 3.48, 18.558], [6.821, 9.548, 16.058], [0.697, 8.463, 23.396], [4.996, 2.527, 11.97], [5.898, 10.212, 21.444], [6.064, 10.232, 19.342], [5.494, 5.654, 18.802], [0.939, 6.65, 19.136], [0.651, 3.211, 21.437], [5.946, 1.462, 23.4], [3.18, 3.212, 21.637], [8.757, 8.464, 23.454], [4.652, 3.211, 23.028], [4.304, 0.294, 18.295], [7.315, 1.464, 21.929], [3.504, 1.463, 23.451], [6.603, 4.89, 16.911], [5.509, 0.281, 12.683], [7.316, 4.963, 21.927], [0.697, 10.573, 14.768], [4.129, 6.621, 19.768], [0.527, 10.135, 19.358], [0.649, 10.211, 21.438], [1.511, 9.807, 17.65], [0.649, 6.713, 21.439], [8.758, 4.965, 23.453], [7.898, 6.889, 14.496], [7.313, 8.464, 21.931], [2.067, 4.961, 21.922], [2.118, 8.348, 19.773], [0.537, 6.594, 15.278], [3.349, 9.004, 18.01], [10.094, 5.148, 19.355], [4.649, 10.212, 23.028], [4.324, 2.663, 14.928], [0.702, 6.611, 17.188], [2.418, 5.402, 19.824], [5.192, 6.515, 16.789], [2.066, 1.463, 21.921], [9.902, 6.713, 23.025], [4.664, 8.548, 19.507], [5.946, 4.962, 23.398], [2.009, 7.758, 14.698], [4.649, 6.711, 23.028], [5.901, 3.212, 21.443], [7.968, 3.922, 15.72], [6.912, 5.201, 14.337], [6.89, 1.644, 19.666], [3.504, 8.462, 23.45], [9.955, 1.312, 19.0], [0.697, 1.463, 23.393], [7.267, 10.038, 17.83], [4.866, 8.566, 16.618], [7.606, 4.504, 19.708], [9.314, 3.344, 19.453], [3.177, 10.213, 21.638], [8.426, 10.213, 21.641], [5.945, 8.462, 23.403], [1.064, 4.924, 14.287], [4.898, 4.392, 13.447], [3.43, 6.906, 17.852], [9.764, 9.734, 14.209], [2.171, 1.755, 16.812], [8.928, 3.34, 17.475], [2.895, 0.396, 14.663], [10.042, 8.245, 19.208], [8.152, 6.842, 18.78], [6.716, 2.139, 12.444], [9.685, 3.06, 14.674], [7.147, 7.448, 16.326], [9.838, 1.837, 10.995], [3.483, 7.297, 13.994], [3.098, 1.698, 18.346], [10.426, 1.412, 16.535], [9.694, 7.916, 14.385], [9.102, 5.647, 15.553], [4.34, 6.148, 15.045], [8.595, 10.272, 15.427]]}, "run_times": ["melt and quench of 2 cells with the learned potential PET-MAD, 64 runs (164 atoms): 2,289 to 4,539 s each on 4 vCPUs (AMD EPYC, Intel Xeon).", "r²SCAN relaxation, 128 runs (164 atoms): 127 to 995 s each on 16 vCPUs (AMD EPYC, Intel Xeon).", "HSE06 single point, 4 runs (164 atoms): 463 to 758 s each on 16 vCPUs (AMD EPYC)."]}